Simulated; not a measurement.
{"formula": "TaCoRh", "space_group": "P6_3/mmc", "property": "plasma frequency and Fermi velocity", "method": {"name": "r²SCAN", "program": "The DFT code and BoltzTraP2 26.3.1", "known_error": "In our tests on 28 metals, its plasma frequencies missed the measured ones by 13% in the median and were mostly too high, most of all in the magnets Fe and FeSn, at 1.7 and 2.6 times the measured."}, "notes": ["BoltzTraP2 interpolated the bands from 210 irreducible k-points. The sums over the Fermi surface are at 300 K, without spin–orbit coupling. The plasma frequency is Drude's, unscreened. All electrons are taken to have one mean free path λ, which isn't calculated. Correlations that make electrons heavier are left out.", "These are the figures of the magnetic order that is given, and can change much with that order.", "The remaining notes are on the crystal's structure and ground state.", "r²SCAN puts the magnetic metals Cr, Fe and Co too low in energy beside many of their compounds, so one that has been made can seem unstable, most of all where that element is among its competing phases.", "r²SCAN can give a metal moments that are too large, or that the real one lacks, and can choose the wrong order."], "structure": {"cell": {"a": 4.243, "c": 5.296}, "sites": [["Ta", "2c", "1/3", "2/3", 0.25], ["Co", "2d", "1/3", "2/3", 0.75], ["Rh", "2a", 0, 0, 0]], "relaxed_in": "r²SCAN", "starting_structure": "a calculated one from the Alexandria database"}, "values": {"plasma_frequency_eV": 2.87, "rms_fermi_velocity_1e5_m_per_s": 3.01, "resistivity_times_mean_free_path_1e-16_ohm_m2": 19.7, "lowest_plasma_frequency_eV": 2.51, "highest_plasma_frequency_eV": 3.48, "resistivity_times_mean_free_path_along_best_axis_1e-16_ohm_m2": 13.4, "resistivity_times_mean_free_path_along_worst_axis_1e-16_ohm_m2": 25.8}, "ground_state": {"method": "r²SCAN", "program": "dft", "energy_above_hull_meV_per_atom": 50, "magnetic_order": "antiferromagnetic"}, "notes_on_the_results": {"notes": ["The plasma frequency is 2.51 eV in the ab plane and 3.48 along c, with a root mean square of 2.87. On their own k-mesh, these sums have 0.48 states per eV and atom at the Fermi level.", "The resistivity times λ is 25.8 × 10⁻¹⁶ Ω m² in the ab plane and 13.4 along c, with a harmonic mean of 19.7."]}, "run_times": {"this_property": ["r²SCAN single point with band energies (6 atoms, 1,440 k-points, bands at 80 k-points, spin-polarised): 41 s on 4 vCPUs (AMD EPYC).", "r²SCAN single point with band energies, 2 runs (6 atoms, 1,440 k-points, spin-polarised): 16 s (bands at 210 k-points) and 25 s (bands at 320 k-points) on 16 vCPUs (AMD EPYC).", "BoltzTraP2, band interpolation and Boltzmann transport, 2 runs (6 atoms, 10 bands): 7 s (80 irreducible k-points) and 8 s (210 irreducible k-points) on 4 vCPUs (AMD EPYC).", "Together these used 15 vCPU-minutes."]}}